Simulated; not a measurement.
{"formula": "ThAu2", "space_group": "P6/mmm", "property": "electron–phonon coupling and superconductivity", "method": {"name": "Harmonic phonons and their coupling to the electrons by linear response in PBEsol, with spin–orbit coupling, and then the isotropic Eliashberg equations, with an assumed μ* of 0.13, the conventional value (arXiv:cond-mat/9604124), which we take at the phonons' root mean square energy", "program": "dft", "known_error": "In our tests on 11 heavy superconductors it gave 0.4 to 3.4 times the measured transition temperatures, and typically 0.8 times."}, "notes": ["The mesh of phonons stands for a supercell 17 Å wide. The electrons' smearing of 0.4 eV, with which the phonons were calculated, can hide a weak charge-density wave. For the sums over the Fermi surface, the phonons and their coupling were interpolated onto a much denser mesh.", "A transition temperature of zero means that none was found down to 0.1 K.", "It's in PBEsol since we don't run r²SCAN's linear response with spin–orbit coupling."], "caution": "Some of these results are doubtful; see the notes after them.", "structure": {"cell": {"a": 4.78, "c": 3.449}, "sites": [["Th", "1a", 0, 0, 0], ["Au", "2d", "1/3", "2/3", 0.5]], "relaxed_in": "r²SCAN", "starting_structure": "a measured one from the Crystallography Open Database"}, "values": {"electron_phonon_coupling_lambda": 0.37, "lambda_by_the_element_that_moves": {"Th": 0.17, "Au": 0.21}, "three_lowest_branches_share_of_lambda_percent": 43, "most_strongly_coupled_share_of_the_zone_that_gives_half_of_lambda_percent": 35, "superconducting_temperature_K": 0.0, "superconducting_temperature_at_other_mu_star_K": {"0.10": 0.22, "0.16": 0}, "superconducting_temperature_anisotropic_K": 0.0, "sommerfeld_coefficient_with_phonon_enhancement_mJ_per_K2_per_mol_of_formula_units": 5.0, "states_of_both_spins_at_fermi_level_per_eV_per_atom": 0.51, "plasma_energy_eV": 4.5, "root_mean_square_fermi_speed_1e6_m_per_s": 0.57, "coupling_weighted_logarithmic_mean_phonon_energy_meV": 7.8, "coupling_weighted_root_mean_square_phonon_energy_meV": 9.4, "lambda_times_mean_square_phonon_energy_meV2": 33, "phonon_energy_below_which_half_of_lambda_lies_meV": 9.2, "highest_phonon_energy_meV": 19}, "ground_state": {"method": "r²SCAN", "program": "dft", "energy_above_hull_meV_per_atom": 0, "magnetic_order": "none"}, "notes_on_the_results": {"notes": ["The values aren't for the structure given, but for the one to which it relaxes again in PBEsol without spin–orbit coupling, where its volume is 3.7% smaller and its cell's proportions change by 2%.", "With an eighth of the points on the mesh for the Fermi surface, λ comes out within 1%. The full mesh's density of states is within 3% of the converged one. There were 2 runs, in which the phonons' mesh, the k-points and the Fermi surface's mesh stood for supercells of the following widths. At 13, 27 and 81 Å, the softest phonons depended much on their interpolation, and λ was 0.37. The run at 17, 34 and 101 Å gave this result. At q = (0.5, 0, 0.5) in the reciprocal axes of the cell that is given, where a distortion would double the primitive cell, the phonons are merely interpolated, so an instability there could be missed."]}, "run_times": {"this_property": ["PBEsol single point (3 atoms, 175 k-points): 7 s on 4 vCPUs (Intel Xeon).", "PBEsol relaxation, 2 runs (3 atoms): 12 s (704 k-points, 5 steps) and 22 s (3,920 k-points, 4 steps) on 4 vCPUs (Intel Xeon).", "PBEsol+SOC DFPT electron–phonon coupling with its ground state, Boltzmann resistivity and Eliashberg equations, 2 runs (3 atoms): 8.2 min (288 k-points, 36-point q-mesh, 7,776-point fine k- and q-mesh) and 14 min (640 k-points, 80-point q-mesh, 17,280-point fine k- and q-mesh) on 60 vCPUs (Intel Xeon).", "Together these used 22 vCPU-hours."]}}